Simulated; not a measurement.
{"material": "amorphous SiO₂/largely crystalline HfO₂ with an oxide layer of 50% Ba and 50% Y, at 3.6×10¹⁴ cations/cm²", "family": "thinner and thicker dipole layers between amorphous silica and largely crystalline hafnia", "design": {"dopant": "Y", "codopant": "Ba", "share": 50, "cations": 4}, "added_cations_1e14_per_cm2": {"Ba": 1.81, "Y": 1.81}, "method": "Learned potentials made this structure. NEP89 quenched the two films, and PET-MAD relaxed them, and then, with every mass set to 25 u, melted the middle of the stack at 5000 K, held it at 3200 K for 4.5 ps, cooled it to 1400 K in 9 ps and then to 100 K, and relaxed it. r²SCAN at 500 eV (PAW, Γ point, dipole correction) then relaxed it for up to 12 steps, towards 0.12 eV/Å. Atoms tagged 0 stayed where the potentials put them, and those tagged 2 moved as one body. The undoped stacks' and crystalline oxides' values were calculated beforehand in the DFT code, with the same PAW files. A threshold shift is the vacuum step of a blank, which is the same stack with a layer of HfO₂, less this stack's. The blank's layer has as many cations as this one. What HSE06 adds to the blank is taken from a blank with eight. No cell was tested for whether bonds still join the silica to the hafnia.", "check_against_measurements": "At this dose the method failed its check. With La, Al and Y, mean shifts from the blank were 0.165 V off, where predicting no shift gives 0.166, though the three came out in the measured order. From the stack with no layer, which wasn't the check's zero, they were 0.05 V off. The measured values were interpolated or scaled from other doses, and the other elements and quantities are unchecked at this one. No measured shift was compared for Ba. Measured with Y alone, in other stacks: −0.14 V for 0.1 nm of its oxide, and −0.22 V for 0.7 nm (Zheng et al., IEEE Transactions on Electron Devices, 2022).", "limits": "There is no silicon channel, gate metal or fixed charge, and the layer was put at the interface by hand. The potentials have no explicit long-range electrostatics. PET-MAD's energies favour large dipoles more than r²SCAN's do, so it probably exaggerates differences between layers. The slab's free faces can set its gap. The melt's height is fixed by an assumed volume for each oxide, which the added thickness mostly repeats.", "note": "This is one small glass. Its step scatters from glass to glass by 0.6 to 1.2 V, depending on the layer, so only the mean of many is a prediction. A state's shares are as the DFT code divides it among the atoms, and another division would give other shares.", "zero_of_the_shifts": "The blank only adds HfO₂ to HfO₂, which should shift nothing, yet its vacuum step lies 0.21 ± 0.05 V from that of the stack with no layer, for an unknown cause. So the zero of these shifts is unsure by about that much, and those from the blank were mostly more negative than the measured ones.", "threshold_shift_of_all_cells_V": {"mean": -0.535, "standard_error": 0.074, "cells": 128, "mean_from_the_stack_with_no_layer": -0.322}, "r2SCAN": {"vacuum_step_hafnia_less_silica_eV": 0.226, "slab_gap_eV": 3.996, "highest_filled_state_shares": {"O": 0.95, "Si": 0.0, "Hf": 0.05, "Y": 0.0, "Ba": 0.0}, "lowest_empty_state_shares": {"O": 0.75, "Si": 0.2, "Hf": 0.01, "Y": 0.01, "Ba": 0.03}, "threshold_shift_V": -1.841, "largest_force_left_eV_per_angstrom": 0.062, "dopants": {"Ba": {"effective_coordination_number": 5.07, "oxygen_bond_angstrom": 2.722, "share_of_its_oxygens_on_Si": 0.33, "share_of_its_oxygens_on_Hf": 0.92}, "Y": {"effective_coordination_number": 5.0, "oxygen_bond_angstrom": 2.224, "share_of_its_oxygens_on_Si": 0.7, "share_of_its_oxygens_on_Hf": 0.7}}, "Si_O_Si_bridges": 41, "oxygens_on_one_Si": 14, "O_O_bonds": 0}, "structure_from_the_learned_potentials": {"cell_angstrom": [10.5, 10.5, 28.0], "elements": "O O Si O O O O Si O O O Si O O O Si O Si Si O O O O O O O Si O Si Si O O O Si O O Si O Si O Si O O O O Si O O Si O Si O O O O Si O O Si O O Si Si O O Si Si O Si Si O O O O Hf O O O O O O O O O Hf Hf O Hf Hf O O Hf O Hf O O O Hf O Hf Hf O O O O O O Hf Hf O O O Hf Hf O O Hf O Hf O O Hf O O O Hf O O O O Hf Hf O Hf O O O Hf O O O O Hf Hf O Y O Ba Y O Ba O O", "tags": "100010011000011001001011001001101010111110011001111100111000010011110011221211122212221211122112112121212221221112121211222212211112221121112121111111111", "positions_angstrom": [[6.543, 9.254, 9.79], [10.329, 9.98, 5.417], [3.38, 1.358, 6.12], [6.757, 5.049, 8.314], [0.718, 9.236, 9.888], [6.169, 8.656, 5.617], [4.841, 9.188, 7.799], [4.904, 8.824, 11.997], [7.608, 5.432, 12.022], [3.032, 5.545, 5.192], [8.821, 7.913, 5.493], [7.364, 7.682, 6.16], [7.902, 3.769, 6.345], [8.035, 7.227, 10.205], [3.17, 2.096, 10.355], [0.332, 0.782, 6.236], [10.494, 8.426, 7.525], [4.178, 2.063, 9.117], [10.331, 9.633, 8.615], [9.469, 2.91, 8.341], [9.386, 3.976, 10.844], [4.723, 3.605, 8.941], [5.608, 5.816, 10.425], [5.217, 0.859, 9.417], [10.488, 4.592, 6.637], [1.016, 7.548, 5.226], [10.311, 3.388, 9.652], [3.54, 8.05, 5.854], [9.413, 3.357, 6.781], [6.875, 6.577, 11.17], [3.116, 2.589, 15.286], [0.295, 0.471, 7.839], [0.634, 2.209, 10.373], [10.304, 8.426, 5.895], [6.304, 7.808, 12.03], [1.853, 0.997, 5.8], [0.552, 9.594, 11.475], [6.405, 7.75, 15.148], [7.714, 2.463, 14.313], [9.125, 2.852, 15.022], [1.906, 1.74, 11.282], [9.912, 2.078, 5.913], [6.963, 6.157, 5.857], [6.84, 3.478, 10.438], [0.844, 4.581, 9.138], [3.625, 4.202, 5.958], [1.872, 6.428, 7.358], [0.982, 8.33, 12.398], [7.771, 8.459, 9.178], [4.206, 9.046, 10.501], [5.932, 4.468, 9.546], [1.717, 0.215, 11.703], [3.558, 1.579, 7.727], [3.666, 2.724, 5.269], [2.532, 8.385, 15.184], [5.096, 9.744, 9.314], [5.595, 10.129, 12.574], [4.324, 0.111, 5.653], [2.386, 6.914, 5.874], [5.187, 4.408, 6.326], [7.48, 7.823, 7.76], [7.986, 7.214, 15.094], [4.714, 9.126, 6.198], [2.556, 3.998, 7.182], [9.581, 10.078, 11.869], [1.831, 2.489, 14.293], [7.929, 3.92, 11.557], [7.938, 0.815, 14.373], [6.7, 4.818, 6.703], [1.29, 4.928, 7.593], [8.226, 5.719, 14.694], [8.81, 9.674, 9.074], [6.366, 5.768, 22.744], [1.116, 8.522, 20.983], [3.01, 4.552, 15.849], [1.107, 5.794, 20.792], [3.929, 7.958, 12.928], [2.138, 2.551, 12.657], [9.941, 4.643, 19.17], [4.62, 8.524, 20.971], [4.618, 0.548, 20.786], [6.366, 0.518, 22.739], [2.947, 7.194, 18.957], [2.863, 5.769, 22.738], [9.868, 9.642, 21.281], [8.114, 1.804, 22.376], [6.751, 1.923, 18.081], [8.114, 7.053, 22.373], [2.754, 8.368, 17.334], [8.177, 10.013, 16.958], [0.994, 7.29, 17.107], [4.616, 1.806, 22.37], [4.614, 3.272, 20.981], [8.105, 0.646, 18.682], [4.573, 4.15, 17.171], [9.865, 8.206, 22.808], [6.348, 4.62, 19.099], [9.597, 0.873, 15.702], [6.363, 8.209, 22.795], [6.496, 3.543, 17.136], [4.615, 7.058, 22.365], [0.514, 6.386, 14.385], [6.363, 2.959, 22.805], [8.182, 4.636, 17.152], [1.111, 3.269, 20.98], [9.863, 5.764, 22.744], [8.121, 8.518, 20.983], [10.122, 8.752, 17.674], [9.861, 4.388, 21.273], [9.862, 2.957, 22.801], [1.292, 4.017, 14.46], [3.728, 5.623, 14.288], [8.173, 5.908, 18.67], [2.862, 4.39, 21.273], [10.432, 9.53, 15.765], [2.869, 8.208, 22.794], [4.322, 7.454, 14.885], [9.869, 0.516, 22.752], [0.642, 8.25, 14.378], [2.808, 4.597, 19.185], [2.863, 2.958, 22.8], [2.868, 9.641, 21.269], [8.121, 0.543, 20.795], [4.617, 5.793, 20.788], [9.79, 7.143, 18.903], [1.114, 1.805, 22.372], [2.87, 0.517, 22.737], [6.606, 9.718, 19.033], [4.657, 8.928, 16.692], [1.322, 4.639, 17.023], [6.535, 8.688, 17.317], [6.366, 4.39, 21.275], [8.112, 3.265, 20.981], [1.112, 7.055, 22.372], [6.29, 6.978, 18.303], [9.665, 1.572, 17.529], [8.113, 5.793, 20.791], [1.081, 5.871, 18.69], [6.49, 2.976, 15.184], [1.553, 9.761, 17.975], [1.111, 0.546, 20.791], [3.789, 6.442, 16.684], [6.372, 9.641, 21.27], [4.49, 5.731, 18.628], [0.832, 1.319, 14.75], [9.985, 4.799, 15.571], [9.686, 9.882, 19.224], [1.529, 1.955, 18.5], [7.722, 9.707, 12.859], [8.805, 8.257, 14.122], [2.052, 5.722, 12.378], [8.41, 7.467, 16.722], [7.771, 2.877, 12.748]]}, "structure_after_r2SCAN": {"cell_angstrom": [10.5, 10.5, 28.0], "elements": "O O Si O O O O Si O O O Si O O O Si O Si Si O O O O O O O Si O Si Si O O O Si O O Si O Si O Si O O O O Si O O Si O Si O O O O Si O O Si O O Si Si O O Si Si O Si Si O O O O Hf O O O O O O O O O Hf Hf O Hf Hf O O Hf O Hf O O O Hf O Hf Hf O O O O O O Hf Hf O O O Hf Hf O O Hf O Hf O O Hf O O O Hf O O O O Hf Hf O Hf O O O Hf O O O O Hf Hf O Y O Ba Y O Ba O O", "tags": "100010011000011001001011001001101010111110011001111100111000010011110011221211122212221211122112112121212221221112121211222212211112221121112121111111111", "positions_angstrom": [[6.529, 9.322, 9.763], [10.329, 9.98, 5.417], [3.38, 1.358, 6.12], [6.757, 5.049, 8.314], [0.67, 9.291, 9.933], [6.169, 8.656, 5.617], [4.841, 9.188, 7.799], [4.838, 8.924, 12.01], [7.547, 5.534, 12.047], [3.032, 5.545, 5.192], [8.821, 7.913, 5.493], [7.364, 7.682, 6.16], [7.902, 3.769, 6.345], [7.988, 7.286, 10.22], [3.095, 2.18, 10.361], [0.332, 0.782, 6.236], [10.494, 8.426, 7.525], [4.126, 2.089, 9.141], [10.331, 9.633, 8.615], [9.469, 2.91, 8.341], [9.313, 4.093, 10.811], [4.723, 3.605, 8.941], [5.582, 5.879, 10.386], [5.153, 0.883, 9.451], [10.488, 4.592, 6.637], [1.016, 7.548, 5.226], [10.258, 3.455, 9.662], [3.54, 8.05, 5.854], [9.413, 3.357, 6.781], [6.808, 6.665, 11.181], [2.941, 2.839, 15.326], [0.295, 0.471, 7.839], [0.564, 2.302, 10.422], [10.304, 8.426, 5.895], [6.203, 7.884, 12.023], [1.853, 0.997, 5.8], [0.464, 9.732, 11.508], [6.24, 8.019, 15.192], [7.573, 2.688, 14.394], [8.955, 3.088, 15.144], [1.843, 1.862, 11.333], [9.912, 2.078, 5.913], [6.963, 6.157, 5.857], [6.79, 3.536, 10.487], [0.817, 4.616, 9.128], [3.625, 4.202, 5.958], [1.872, 6.428, 7.358], [0.84, 8.494, 12.484], [7.743, 8.498, 9.172], [4.169, 9.069, 10.486], [5.908, 4.504, 9.554], [1.652, 0.331, 11.731], [3.558, 1.579, 7.727], [3.666, 2.724, 5.269], [2.38, 8.642, 15.252], [5.064, 9.769, 9.318], [5.535, 10.259, 12.507], [4.324, 0.111, 5.653], [2.386, 6.914, 5.874], [5.187, 4.408, 6.326], [7.48, 7.823, 7.76], [7.819, 7.489, 15.17], [4.714, 9.126, 6.198], [2.556, 3.998, 7.182], [9.489, 10.252, 11.839], [1.664, 2.709, 14.33], [7.88, 4.025, 11.584], [7.778, 1.039, 14.462], [6.7, 4.818, 6.703], [1.29, 4.928, 7.593], [8.07, 5.996, 14.752], [8.797, 9.69, 9.018], [6.172, 6.055, 22.838], [0.922, 8.809, 21.077], [2.833, 4.8, 15.926], [0.914, 6.081, 20.886], [3.839, 8.155, 12.986], [2.031, 2.713, 12.691], [9.757, 4.912, 19.25], [4.426, 8.811, 21.066], [4.424, 0.836, 20.881], [6.172, 0.805, 22.833], [2.793, 7.459, 19.04], [2.67, 6.056, 22.832], [9.675, 9.929, 21.375], [7.92, 2.092, 22.47], [6.619, 2.2, 18.106], [7.921, 7.341, 22.468], [2.596, 8.625, 17.424], [8.026, 10.291, 17.044], [0.838, 7.555, 17.213], [4.422, 2.094, 22.464], [4.421, 3.56, 21.075], [7.941, 0.916, 18.778], [4.385, 4.397, 17.242], [9.672, 8.494, 22.902], [6.158, 4.882, 19.165], [9.439, 1.115, 15.815], [6.17, 8.496, 22.89], [6.319, 3.818, 17.19], [4.422, 7.346, 22.459], [0.362, 6.641, 14.535], [6.17, 3.246, 22.899], [7.992, 4.924, 17.224], [0.918, 3.557, 21.075], [9.669, 6.052, 22.838], [7.928, 8.806, 21.077], [9.97, 9.021, 17.781], [9.667, 4.676, 21.368], [9.668, 3.244, 22.895], [1.09, 4.231, 14.47], [3.52, 5.875, 14.367], [7.984, 6.17, 18.766], [2.668, 4.677, 21.368], [10.298, 9.784, 15.869], [2.675, 8.495, 22.889], [4.156, 7.699, 14.971], [9.675, 0.803, 22.847], [0.493, 8.502, 14.476], [2.622, 4.867, 19.269], [2.669, 3.245, 22.895], [2.675, 9.928, 21.364], [7.927, 0.83, 20.89], [4.423, 6.081, 20.882], [9.596, 7.411, 18.984], [0.92, 2.092, 22.467], [2.676, 0.804, 22.832], [6.439, 10.007, 19.107], [4.498, 9.174, 16.77], [1.148, 4.898, 17.088], [6.371, 8.963, 17.406], [6.172, 4.677, 21.369], [7.918, 3.552, 21.075], [0.919, 7.343, 22.466], [6.117, 7.264, 18.4], [9.552, 1.817, 17.625], [7.919, 6.08, 20.886], [0.897, 6.122, 18.778], [6.338, 3.255, 15.217], [1.409, 10.015, 18.095], [0.917, 0.834, 20.886], [3.619, 6.688, 16.763], [6.178, 9.929, 21.364], [4.311, 5.988, 18.719], [0.65, 1.542, 14.761], [9.798, 5.049, 15.676], [9.508, 10.153, 19.318], [1.398, 2.206, 18.626], [7.638, 9.968, 12.91], [8.665, 8.525, 14.201], [1.815, 5.906, 12.492], [8.232, 7.746, 16.786], [7.748, 3.021, 12.807]]}, "run_times": ["melt and quench of 2 cells with the learned potential PET-MAD, 64 runs (153 atoms): 1,870 to 5,090 s each on 4 vCPUs (AMD EPYC, Intel Xeon).", "r²SCAN relaxation, 128 runs (153 atoms): 103 to 1,250 s each on 16 vCPUs (AMD EPYC, Intel Xeon).", "HSE06 single point, 4 runs (153 atoms): 381 to 768 s each on 16 vCPUs (AMD EPYC, Intel Xeon)."]}